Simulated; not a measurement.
{"formula": "Na3Pt9B5", "space_group": "Cmcm", "property": "relaxed structure and formation energy", "method": {"name": "r²SCAN", "program": "our DFT code", "known_error": "On alloys and other crystals with few anions or none in our tests, it missed measured formation enthalpies by 0.05 eV per atom and volumes by 1.5% on average. Its competing phases and elements may have used any of our builds. Put on one zero, their energies agreed within 0.13 meV per atom in nine of ten, but about one magnetic run in fifty ended in another state."}, "notes": ["A learned potential took the relaxation's first steps, and DFT finished it. No distortion of lower symmetry was looked for, except any that an order of spins or orbitals brings, so the crystal may be unstable against one.", "The values with spin–orbit coupling rest on a further run, with no atom moved. All the others leave it out. In our tests on six compounds, our DFT code and VASP differed by 0.01 eV per atom on average in the coupling's effect on the formation energy.", "The hull is built from a list of measured and predicted phases of these elements, in the same method. Most of those were relaxed by a learned potential and then loosely by DFT, which in a few left the potential's cell as it was.", "In our tests the cohesive energies of 22 transition metals missed by 0.4 eV per atom on average, and a compound carries its elements' errors in proportion.", "The states at the Fermi level are averaged over about 0.1 eV.", "A label such as Na1 counts that element's sites, in the structure's order.", "The formation energy is relative to bcc Na, fcc Pt and α-rhombohedral B.", "Our list of phases has no other structure of this formula, so none was compared."], "structure": {"cell": {"a": 5.556, "b": 11.45, "c": 15.182}, "sites": [["Na", "4c", 0, 0.3158, 0.25], ["Na", "8f", 0, 0.4414, 0.0855], ["Pt", "4a", 0, 0, 0], ["Pt", "8f", 0, 0.1268, 0.6567], ["Pt", "8g", 0.2461, 0.5896, 0.25], ["Pt", "16h", 0.2479, 0.184, 0.0787], ["B", "4c", 0, 0.73, 0.25], ["B", "8f", 0, 0.0562, 0.1469], ["B", "8f", 0, 0.189, 0.528]], "relaxed_in": "r²SCAN", "before_relaxation": {"source": "a measured one from the Crystallography Open Database", "space_group": "Cmcm", "cell": {"a": 5.539, "b": 11.401, "c": 15.047}, "sites": [["Na", "4c", 0, 0.316, 0.25], ["Na", "8f", 0, 0.44, 0.089], ["Pt", "4a", 0, 0, 0], ["Pt", "8f", 0, 0.1276, 0.6574], ["Pt", "8g", 0.2457, 0.5856, 0.25], ["Pt", "16h", 0.2483, 0.1841, 0.08], ["B", "4c", 0, 0.723, 0.25], ["B", "8f", 0, 0.058, 0.147], ["B", "8f", 0, 0.193, 0.533]]}}, "values": {"formation_energy_eV_per_atom": -0.48, "energy_above_hull_meV_per_atom": 0, "cohesive_energy_eV_per_atom": 5.5, "band_gap_eV": 0.0, "states_at_fermi_level_per_eV_per_atom": 0.12, "unenhanced_sommerfeld_coefficient_mJ_per_K2_per_mol_of_atoms": 0.29, "density_g_per_cm3": 12.92, "volume_Å3_per_atom": 14.2, "magnetic_order": "none", "formation_energy_with_spin_orbit_eV_per_atom": -0.451, "band_gap_with_spin_orbit_eV": 0.0, "states_at_fermi_level_with_spin_orbit_per_eV_per_atom": 0.13, "dimensions_of_bonding": 3, "is_polar": false, "nearest_neighbours_Å": {"Pt–B": 2.08, "Na–Na": 2.88}, "neighbours": {"Na1": "2 Na at 2.88 Å, 2 B at 2.95 Å and 12 Pt at 2.95 to 3.42 Å [2 more B at 3.36 Å]", "Na2": "2 Na at 2.88 and 2.92 Å, 12 Pt at 3.08 to 3.32 Å and 5 B (2 at 3.21, 2 at 3.27 and 1 at 3.36 Å)", "Pt1": "4 B (2 at 2.21 and 2 at 2.32 Å), 6 Pt at 2.79 Å and 4 Na at 3.14 Å", "Pt2": "3 B (1 at 2.08, 1 at 2.10 and 1 at 2.17 Å), 4 Pt (1 at 2.79, 1 at 2.83 and 2 at 2.84 Å) and 4 Na (2 at 3.08 and 2 at 3.19 Å) [2 more Pt at 3.18 Å]", "Pt3": "3 B (1 at 2.11 and 2 at 2.14 Å), 4 Pt (1 at 2.73 and 3 at 2.82 Å) and 4 Na (1 at 2.95, 2 at 3.32 and 1 at 3.42 Å) [2 more Pt at 3.18 Å]", "Pt4": "3 B (1 at 2.13, 1 at 2.16 and 1 at 2.26 Å), 6 Pt at 2.76 to 2.84 Å and 4 Na at 3.11 to 3.31 Å [1 more B at 3.00 Å]", "B1": "4 Pt (2 at 2.11 and 2 at 2.17 Å) and 2 Na at 2.95 Å", "B2": "6 Pt at 2.10 to 2.32 Å and 2 Na at 3.21 Å", "B3": "6 Pt at 2.08 to 2.21 Å [BPt₆ trigonal prism]"}, "lowest_mixture_of_other_formulas": [{"formula": "NaPt3B", "space_group": "P6/mmm", "share_of_atoms": 0.882, "formation_energy_eV_per_atom": -0.505, "structure_is_from": "the Materials Project"}, {"formula": "B", "share_of_atoms": 0.118}], "energy_above_that_mixture_meV_per_atom": -34}, "measured": ["Measured at an unlisted temperature: a = 5.539 Å, b = 11.401 Å and c = 15.047 Å (Mirgel and Jung, Journal of the Less Common Metals, 1988; COD 1511552). The relaxed volume is 1.6% larger. In the measured cell, the relaxed fractional coordinates put every atom within 0.09 Å of its measured place.", "Measured: volume 13.97 Å³/atom (diffraction)."], "notes_on_the_results": {"notes": ["The relaxed crystal is itself among the listed phases, one from the Materials Project, and the Materials Project or the COD lists a sample in its space group.", "No lower state came from starting with parallel spins."]}, "run_times": {"relaxation_and_ground_state": ["The learned potential PET-MAD, first guess at the structure, which DFT may not use (34 atoms): 22 s on 4 vCPUs (AMD EPYC).", "Our DFT code, r²SCAN single point (34 atoms, 16 k-points, spin-polarised): 38 s on 4 vCPUs (Intel Xeon).", "Our DFT code, r²SCAN single point, 4 runs (34 atoms): from 9 s (80 k-points, light settings) to 26 s (240 k-points) on 16 vCPUs (AMD EPYC), summing to 70 s.", "Our DFT code, r²SCAN relaxation (34 atoms, 96 k-points, 5 steps): 21 s on 16 vCPUs (AMD EPYC).", "Our DFT code, r²SCAN single point with band energies (34 atoms, 96 k-points, bands at 108 k-points): 42 s on 16 vCPUs (Intel Xeon).", "Our DFT code, r²SCAN single point with density of states (34 atoms, 54 k-points, 432-point k-mesh for the density of states): 33 s on 16 vCPUs (AMD EPYC).", "Our DFT code, r²SCAN+SOC single point with density of states (34 atoms, 54 k-points, 432-point k-mesh for the density of states): 88 s on 16 vCPUs (AMD EPYC).", "Together these used 72 vCPU-minutes."]}}